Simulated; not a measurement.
{"formula": "AgZnCrF6", "space_group": "P-31c", "property": "effective masses", "method": {"name": "r²SCAN+U without spin–orbit coupling or phonons, as the bare bands' conductivity masses, averaged over each edge's carriers at 300 K", "program": "The DFT code and BoltzTraP2 26.3.1"}, "notes": ["A carrier's mass is the harmonic mean over directions.", "The distance to the next band is the least at one k-point, among the states within 0.1 eV of the edge.", "A density-of-states mass is that of one band with both spins which would hold as many carriers.", "Spin–orbit coupling splits a degenerate valence top, and can make the holes' density-of-states mass lighter.", "The moments are held in their order, which a real crystal may have lost at 300 K. Another order, even of nearly the same energy, can halve or double a heavy mass.", "These masses can depend strongly on the U, and with the same U two codes differed by a quarter in one of our tests. Real carriers in such a crystal may hop as small polarons, which are left out.", "The remaining notes are on the crystal's structure and ground state.", "In our tests on five chlorides and bromides, the gap in r²SCAN with a U was up to 1.5 eV too narrow. We have tested no fluoride, whose gap may be several eV too narrow.", "r²SCAN+U can choose the wrong magnetic order, or give one to a crystal that really has none."], "caution": "Some of these results are doubtful; see the notes after them.", "values": {"electron_mass_mₑ": 0.65, "electron_masses_by_direction_mₑ": {"in the ab plane": 0.65, "along c": 0.66}, "electron_density_of_states_mass_mₑ": 0.4, "effective_density_of_conduction_states_at_300_K_per_cm3": 6.4e+18, "conduction_bottom_at": "Γ", "distance_to_the_next_conduction_band_of_its_spin_eV": 0.29, "distance_to_the_conduction_bottom_of_the_other_spin_eV": 0.09, "hole_mass_mₑ": 7.7, "hole_masses_by_direction_mₑ": {"in the ab plane": 12, "along c": 4.5}, "hole_density_of_states_mass_mₑ": 7.8, "effective_density_of_valence_states_at_300_K_per_cm3": 5.4e+20, "valence_top_at": "Γ", "distance_to_the_next_valence_band_of_its_spin_eV": 0.0, "distance_to_the_valence_top_of_the_other_spin_eV": 0.11}, "structure": {"cell": {"a": 5.269, "c": 10.246}, "sites": [["Ag", "2b", 0, 0, 0], ["Zn", "2c", "1/3", "2/3", 0.25], ["Cr", "2d", "2/3", "1/3", 0.25], ["F", "12i", 0.0166, 0.3766, 0.647]], "relaxed_in": "r²SCAN+U (U = 1 eV on Cr)", "starting_structure": "a calculated one from the Alexandria database"}, "ground_state": {"method": "r²SCAN+U", "program": "dft", "energy_above_hull_meV_per_atom": 23, "magnetic_order": "ferromagnetic", "kind_of_order_is_decided_in_this_method": false}, "notes_on_the_results": {"notes": ["Two bands of one spin meet at the valence top.", "The remaining notes are on the crystal's structure and ground state.", "The magnetic order is undecided, since the lowest states are too close to rank with confidence.", "The gap depends on the order: in r²SCAN+U and on the same k-points, another state, with opposed spins and no net moment, has a gap that is 0.10 eV wider."], "on_the_method": {"known_error": "We have no test on magnets or on bands as narrow as its holes', whose masses depend strongly on the functional and the U, and whose real carriers often hop as small polarons."}}, "run_times": {"this_property": ["r²SCAN+U single point with band energies, 5 runs (18 atoms, 196 k-points, spin-polarised): from 16 s (bands at 35 k-points) to 48 s (bands at 320 k-points) on 16 vCPUs (AMD EPYC), summing to 2.7 min.", "BoltzTraP2, band interpolation and Boltzmann transport (18 atoms, 13 bands, 324 irreducible k-points): 7 s on 4 vCPUs (AMD EPYC).", "Together these used 44 vCPU-minutes."]}}